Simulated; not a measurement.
{"formula": "C7H7MnN7O", "space_group": "Cc", "property": "surface energy and band edges", "of": {"face": "(1 1 -1)", "terminations": ["N (out of CN), with N at 1.15 Å, N at 2.30 Å and N at 3.23 Å beneath it as cut", "H, with H at 0.32 Å, H at 0.51 Å, CH at 0.82 Å, CH at 0.95 Å, CH at 1.14 Å, H at 1.58 Å, C at 1.70 Å, CH at 2.07 Å, CH at 2.20 Å, CH at 2.57 Å, 2 C at 2.73 Å, N at 2.90 Å, C (out of CN) at 3.04 Å and O at 3.38 Å beneath it as cut"]}, "method": {"name": "r²SCAN+rVV10 on a slab", "program": "dft"}, "notes": ["The cut isn't flat, but goes round some atoms.", "The cut breaks 1.4 Mn–N (2.20 Å) bonds per nm², for the two new faces together.", "The slab's two sides differ, so its energy and stress are their means, and any pair of numbers is in the order of the terminations.", "The slab is bare and stoichiometric. A learned potential (PET-OMat) chose its cut.", "The remaining notes are on the crystal's structure and ground state.", "r²SCAN makes azides too stable beside N₂. So an azide can seem stable though the real one would release energy by giving off N₂.", "Without a U, the gap in r²SCAN+rVV10 of a compound with moments on an open d shell can be several times too narrow.", "r²SCAN+rVV10 can choose the wrong magnetic order, or give one to a crystal that really has none."], "caution": "Some of these results are doubtful; see the notes after them.", "structure": {"cell": {"a": 11.218, "b": 11.21, "c": 8.487, "beta": 115.63}, "sites": [["Mn", "4a", 0.0006, 0.173, 0.002], ["C", "4a", 0.0941, 0.3964, 0.5924], ["C", "4a", 0.1395, 0.4866, 0.521], ["C", "4a", 0.1601, 0.2878, 0.6313], ["C", "4a", 0.2498, 0.4656, 0.4904], ["C", "4a", 0.2698, 0.2742, 0.597], ["C", "4a", 0.3127, 0.0624, 0.7222], ["C", "4a", 0.35, 0.1632, 0.6388], ["O", "4a", 0.4473, 0.1585, 0.6073], ["N", "4a", 0.0471, 0.0594, 0.3421], ["N", "4a", 0.1018, 0.1153, 0.2762], ["N", "4a", 0.1893, 0.2243, 0.0212], ["N", "4a", 0.2949, 0.2356, 0.1372], ["N", "4a", 0.3133, 0.3617, 0.5265], ["N", "4a", 0.4026, 0.2456, 0.2479], ["N", "4a", 0.4929, 0.5062, 0.4112], ["H", "4a", 0.0097, 0.4102, 0.6204], ["H", "4a", 0.0921, 0.4271, 0.9907], ["H", "4a", 0.1269, 0.2164, 0.6884], ["H", "4a", 0.2143, 0.0285, 0.637], ["H", "4a", 0.2899, 0.466, 0.9366], ["H", "4a", 0.3055, 0.0927, 0.8403], ["H", "4a", 0.3843, -0.0096, 0.7548]], "relaxed_in": "r²SCAN+rVV10", "starting_structure": "a measured one from the Crystallography Open Database", "slab": {"atoms": 138, "thickness_A": 19.5, "surface_cell": {"a": 7.93, "b": 9.68, "gamma": 105.5}}}, "values": {"mean_surface_energy_J_per_m2": null, "ionisation_energy_eV": null, "electron_affinity_eV": null}, "ground_state": {"method": "r²SCAN+rVV10", "program": "dft", "energy_above_hull_meV_per_atom": 319, "magnetic_order": "antiferromagnetic"}, "notes_on_the_results": {"notes": ["As cut, the slab seems to have an electric field inside, from a polar cut or from charge that passes between its sides, and it wasn't relaxed. Another termination of this face needn't have one. Such a field tilts a slab's levels, and makes its energy depend on its thickness. So its figures are unreliable, and none is given as a value."], "on_the_method": {"known_error": "None applies, since it gives no value."}}, "run_times": {"this_property": ["The learned potential PET-OMat, first guess at the structure, which DFT may not use (46 atoms): 24 s on 4 vCPUs (AMD EPYC).", "The learned potential PET-OMat, screening and relaxations of candidate slabs, 7 runs: from 11 s (at most 96 atoms) to 22 min (at most 200 atoms, 9 faces) on 16 vCPUs, summing to 49 min.", "r²SCAN+rVV10 relaxation in a fixed cell, 2 runs (spin-polarised, cell with vacuum): 3.5 min (92 atoms, 4 k-points, 22 steps) and 8.8 min (138 atoms, 9 k-points, 16 steps) on 16 vCPUs (AMD EPYC).", "r²SCAN+rVV10 single point, 21 runs (spin-polarised): from 23 s (46 atoms, 36 k-points) to 9.9 min (138 atoms, 49 k-points, cell with vacuum) on 16 vCPUs (AMD EPYC), summing to 72 min.", "r²SCAN+rVV10 single point (230 atoms, 30 k-points, spin-polarised, cell with vacuum): 14 min on 32 vCPUs (Intel Xeon).", "r²SCAN+rVV10 single point with band energies, 2 runs (spin-polarised): 17 s (46 atoms, 18 k-points, bands at 1 k-point) and 4.7 min (138 atoms, 12 k-points, bands at 17 k-points, cell with vacuum) on 16 vCPUs (AMD EPYC).", "HSE06 single point with band energies (46 atoms, 18 k-points, bands at 1 k-point, spin-polarised): 80 s on 16 vCPUs (AMD EPYC).", "HSE06 single point (92 atoms, 4 k-points, spin-polarised, cell with vacuum): 2.9 min on 16 vCPUs (AMD EPYC).", "Together these used 45 vCPU-hours.", "These runs were for 6 cuts of its faces together."]}}